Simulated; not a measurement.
{"formula": "LiTaO3", "space_group": "R3c", "property": "relaxed structure and ground state", "method": {"name": "optB88-vdW", "program": "VASP 6.6.1", "in_general": "The crystal is relaxed with density functional theory in VASP, a plane-wave PAW code, using optB88-vdW, a nonlocal van der Waals functional, with spin. DFT starts from a learned potential's guess (PET-MAD or PET-OMat) where that lies near the starting structure, and from the starting structure too where the guess goes far. A few collinear magnetic orders are tried wherever a moment survives, and the relaxation keeps the starting symmetry unless such an order lowers it. All this is at 0 K, for perfectly ordered crystals, without zero-point energy, spin–orbit coupling or a Hubbard U. VASP gives the energies, forces and stresses, and our own optimiser moves the atoms and the cell, with the stress corrected for the finite cutoff."}, "structure": {"cell": {"a": 5.16, "c": 13.876}, "sites": [["Li", "6a", 0, 0, 0], ["Ta", "6a", 0, 0, 0.218], ["O", "18b", 0.045, 0.3434, 0.2876]], "relaxed_in": "optB88-vdW", "starting_structure": "a measured one from the Crystallography Open Database", "before_relaxation": {"space_group": "R3c", "cell": {"a": 5.154, "c": 13.783}, "sites": [["Li", "6a", 0, 0, 0], ["Ta", "6a", 0, 0, 0.2201], ["O", "18b", 0.0495, 0.3434, 0.289]]}}, "values": {"volume_Å3_per_atom": 10.67, "density_g_per_cm3": 7.34, "formation_energy_eV_per_atom": -2.972, "band_gap_eV": 3.78, "least_direct_gap_eV": 3.81, "magnetic_order": "none"}, "measured": ["Measured at 293 K: a = 5.154 Å and c = 13.783 Å (Hsu et al., Acta Crystallographica B, 1997; COD 2101846). The relaxed volume is 0.9% larger. In the measured cell, the relaxed fractional coordinates put every atom within 0.03 Å of its measured place."], "notes_on_the_results": {"notes": ["Relaxed LiTaO₃: space group R3c, 10 atoms in the primitive cell, 10.67 Å³ per atom, 7.34 g/cm³", "Neighbours: Li has 6 O (3 at 2.03 and 3 at 2.31 Å) [LiO₆ octahedron, uneven bonds, angles 73 to 111°]. Ta has 6 O (3 at 1.93 and 3 at 2.08 Å) [TaO₆ octahedron, angles 83 to 97°]. O has 2 Ta at 1.93 and 2.08 Å and 2 Li at 2.03 and 2.31 Å. The shortest Li–Ta distance is 3.02 Å, Li–Li 3.77 Å and Ta–Ta 3.77 Å.", "Formation energy: −2.972 eV per atom, from bcc Li (space group Im-3m), bcc Ta (space group Im-3m) and O₂ molecules.", "Magnetism: no moments survive from a start with parallel spins.", "Band gap (optB88-vdW): 3.78 eV, indirect, from a point near k = (0, 0.04, 0.48) to Γ. At their nearest, the two edges' k-points lie 0.22 Å⁻¹ apart. The least direct gap is 3.81 eV, at Γ. Here k is in the reciprocal axes of the conventional cell."]}, "run_times": {"this_calculation": ["VASP, optB88-vdW single point, 2 runs (10 atoms): 58 s (4×4×4 k-mesh, spin-polarised, light settings) and 64 s (6×6×6 k-mesh) on 16 vCPUs (Intel Xeon).", "The learned potential PET-OMat, finite-difference Hessian to precondition DFT's relaxation (10 atoms): 9 s on 4 vCPUs (AMD EPYC).", "VASP, optB88-vdW relaxation (10 atoms, 4×4×4 k-mesh, 3 steps): 99 s on 16 vCPUs (Intel Xeon).", "VASP, optB88-vdW single point with band energies (10 atoms, 108 k-points, bands at 92 k-points): 2.2 min on 16 vCPUs (Intel Xeon).", "Together these used 96 vCPU-minutes."]}}